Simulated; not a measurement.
{"formula": "Hf4C2BiAs", "space_group": "P-6m2", "property": "plasma frequency and Fermi velocity", "method": {"name": "r²SCAN", "program": "The DFT code and BoltzTraP2 26.3.1", "known_error": "In our tests on 28 metals, its plasma frequencies missed the measured ones by 13% in the median and were mostly too high, most of all in the magnets Fe and FeSn, at 1.7 and 2.6 times the measured."}, "notes": ["BoltzTraP2 interpolated the bands from 300 irreducible k-points. The sums over the Fermi surface are at 300 K, without spin–orbit coupling. The plasma frequency is Drude's, unscreened. All electrons are taken to have one mean free path λ, which isn't calculated. Correlations that make electrons heavier are left out."], "values": {"plasma_frequency_eV": 4.23, "rms_fermi_velocity_1e5_m_per_s": 5.47, "resistivity_times_mean_free_path_1e-16_ohm_m2": 15.8, "lowest_plasma_frequency_eV": 1.89, "highest_plasma_frequency_eV": 5.0, "resistivity_times_mean_free_path_along_best_axis_1e-16_ohm_m2": 11.4, "resistivity_times_mean_free_path_along_worst_axis_1e-16_ohm_m2": 66.1}, "structure": {"cell": {"a": 3.427, "c": 13.355}, "sites": [["Hf", "2g", 0, 0, 0.3603], ["Hf", "2h", "1/3", "2/3", 0.1806], ["C", "2i", "2/3", "1/3", 0.2677], ["Bi", "1a", 0, 0, 0], ["As", "1d", "1/3", "2/3", 0.5]], "relaxed_in": "r²SCAN", "starting_structure": "a calculated one from the Open Quantum Materials Database"}, "ground_state": {"method": "r²SCAN", "program": "dft", "energy_above_hull_meV_per_atom": 50, "magnetic_order": "none"}, "notes_on_the_results": {"notes": ["The plasma frequency is 5.00 eV in the ab plane and 1.89 along c, with a root mean square of 4.23. On their own k-mesh, these sums have 0.39 states per eV and atom at the Fermi level.", "The resistivity times λ is 11.4 × 10⁻¹⁶ Ω m² in the ab plane and 66.1 along c, with a harmonic mean of 15.8."]}, "run_times": {"this_property": ["r²SCAN single point with band energies, 2 runs (8 atoms, 432 k-points): 25 s (bands at 72 k-points) and 31 s (bands at 120 k-points) on 4 vCPUs (AMD EPYC).", "r²SCAN single point with band energies, 3 runs (8 atoms, 432 k-points): from 19 s (bands at 300 k-points) to 21 s (bands at 320 k-points) on 16 vCPUs (AMD EPYC), summing to 61 s.", "BoltzTraP2, band interpolation and Boltzmann transport, 3 runs (8 atoms, 7 bands): from 6 s (72 irreducible k-points) to 8 s (300 irreducible k-points) on 4 vCPUs (AMD EPYC), summing to 22 s.", "Together these used 21 vCPU-minutes."]}}